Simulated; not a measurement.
{"formula": "Ti7O13", "space_group": "P-1", "property": "electric field gradients and quadrupole couplings", "method": {"name": "r²SCAN+U (U = 1.4 eV on Ti)", "program": "dft", "known_error": "In our tests on 74 crystals, none a known magnet or with a U, 83 quadrupole couplings lay typically 10% from the measured ones, but small ones can be far off, and in four salts with nearly degenerate d orbitals Fe's Mössbauer splittings were mostly 1.6 to 3 times too large."}, "notes": ["The gradients are for atoms at rest. Vzz is the tensor's principal value of largest size. A coupling is the size of eQVzz/h, for the isotope's tabulated quadrupole moment Q (Stone, IAEA, INDC(NDS)-0833, 2021). A site's number counts its element's sites in the structure's order.", "The gradients are those of the magnetic state, whose order, uneven filling of the orbitals or slight distortion can give a site a gradient or an asymmetry that the structure's symmetry forbids. Where it makes a site's atoms differ, the largest is given. An NQR line leaves out the hyperfine field of that order, which would split it.", "The remaining notes are on the crystal's structure and ground state.", "r²SCAN+U can choose the wrong magnetic order, or give one to a crystal that really has none.", "A U can give moments to a compound with one d electron that really has none, as it does the metal SrVO₃, and VO₂, whose ions really pair."], "caution": "Some of these results are doubtful; see the notes after them.", "values": {"sites": {"Ti1": {"Vzz_1e21_V_per_m2": 6.5, "asymmetry": 0.26, "Vzz_axis": "towards a neighbouring O", "isotope": "49Ti", "quadrupole_coupling_size_MHz": 38.8, "highest_NQR_line_MHz": 8.26}, "Ti2": {"Vzz_1e21_V_per_m2": -2.17, "asymmetry": 0.83, "Vzz_axis": "towards a neighbouring O", "isotope": "49Ti", "quadrupole_coupling_size_MHz": 12.9, "highest_NQR_line_MHz": 2.57}, "Ti3": {"Vzz_1e21_V_per_m2": 4.0, "asymmetry": 0.68, "Vzz_axis": "at 29° to its shortest bond (to O)", "isotope": "49Ti", "quadrupole_coupling_size_MHz": 23.9, "highest_NQR_line_MHz": 4.87}, "Ti4": {"Vzz_1e21_V_per_m2": 1.56, "asymmetry": 0.94, "Vzz_axis": "at 66° to its shortest bond (to O)", "isotope": "49Ti", "quadrupole_coupling_size_MHz": 9.3, "highest_NQR_line_MHz": 1.81}, "Ti5": {"Vzz_1e21_V_per_m2": 2.4, "asymmetry": 0.92, "Vzz_axis": "at 61° to its shortest bond (to O)", "isotope": "49Ti", "quadrupole_coupling_size_MHz": 14.3, "highest_NQR_line_MHz": 2.79}, "Ti6": {"Vzz_1e21_V_per_m2": -2.05, "asymmetry": 0.68, "Vzz_axis": "at 90° to its shortest bond (to O)", "isotope": "49Ti", "quadrupole_coupling_size_MHz": 12.2, "highest_NQR_line_MHz": 2.5}, "Ti7": {"Vzz_1e21_V_per_m2": 1.23, "asymmetry": 0.92, "Vzz_axis": "at 79° to its shortest bond (to O)", "isotope": "49Ti", "quadrupole_coupling_size_MHz": 7.33, "highest_NQR_line_MHz": 1.43}, "Ti8": {"Vzz_1e21_V_per_m2": 3.08, "asymmetry": 0.43, "Vzz_axis": "at 83° to its shortest bond (to O)", "isotope": "49Ti", "quadrupole_coupling_size_MHz": 18.4, "highest_NQR_line_MHz": 3.86}, "O1": {"Vzz_1e21_V_per_m2": -2.96, "asymmetry": 0.41, "isotope": "17O", "quadrupole_coupling_size_MHz": 1.83, "highest_NQR_line_MHz": 0.532}, "O2": {"Vzz_1e21_V_per_m2": 2.74, "asymmetry": 0.84, "isotope": "17O", "quadrupole_coupling_size_MHz": 1.7, "highest_NQR_line_MHz": 0.46}, "O3": {"Vzz_1e21_V_per_m2": -1.98, "asymmetry": 0.31, "isotope": "17O", "quadrupole_coupling_size_MHz": 1.23, "highest_NQR_line_MHz": 0.361}, "O4": {"Vzz_1e21_V_per_m2": -3.0, "asymmetry": 0.17, "isotope": "17O", "quadrupole_coupling_size_MHz": 1.86, "highest_NQR_line_MHz": 0.554}, "O5": {"Vzz_1e21_V_per_m2": -2.67, "asymmetry": 0.88, "isotope": "17O", "quadrupole_coupling_size_MHz": 1.65, "highest_NQR_line_MHz": 0.445}, "O6": {"Vzz_1e21_V_per_m2": -2.22, "asymmetry": 0.93, "isotope": "17O", "quadrupole_coupling_size_MHz": 1.38, "highest_NQR_line_MHz": 0.368}, "O7": {"Vzz_1e21_V_per_m2": -2.7, "asymmetry": 0.71, "isotope": "17O", "quadrupole_coupling_size_MHz": 1.67, "highest_NQR_line_MHz": 0.464}, "O8": {"Vzz_1e21_V_per_m2": -2.76, "asymmetry": 0.63, "isotope": "17O", "quadrupole_coupling_size_MHz": 1.71, "highest_NQR_line_MHz": 0.48}, "O9": {"Vzz_1e21_V_per_m2": -3.13, "asymmetry": 0.52, "isotope": "17O", "quadrupole_coupling_size_MHz": 1.94, "highest_NQR_line_MHz": 0.556}, "O10": {"Vzz_1e21_V_per_m2": -2.86, "asymmetry": 0.77, "isotope": "17O", "quadrupole_coupling_size_MHz": 1.77, "highest_NQR_line_MHz": 0.486}, "O11": {"Vzz_1e21_V_per_m2": -2.8, "asymmetry": 0.15, "isotope": "17O", "quadrupole_coupling_size_MHz": 1.73, "highest_NQR_line_MHz": 0.518}, "O12": {"Vzz_1e21_V_per_m2": -2.41, "asymmetry": 0.59, "isotope": "17O", "quadrupole_coupling_size_MHz": 1.49, "highest_NQR_line_MHz": 0.423}, "O13": {"Vzz_1e21_V_per_m2": -2.5, "asymmetry": 0.98, "isotope": "17O", "quadrupole_coupling_size_MHz": 1.55, "highest_NQR_line_MHz": 0.411}}}, "structure": {"cell": {"a": 5.586, "b": 7.147, "c": 11.329, "alpha": 83.6, "beta": 89.4, "gamma": 71.47}, "sites": [["Ti", "1a", 0, 0, 0], ["Ti", "1c", 0, 0.5, 0], ["Ti", "2i", 0.2062, 0.2871, 0.5573], ["Ti", "2i", 0.2132, 0.7856, 0.5538], ["Ti", "2i", 0.2094, 0.4918, 0.2948], ["Ti", "2i", 0.2149, 0.9963, 0.292], ["Ti", "2i", 0.3902, 0.2595, 0.8536], ["Ti", "2i", 0.3901, 0.7607, 0.8574], ["O", "2i", 0.0406, 0.4186, 0.8274], ["O", "2i", 0.0467, 0.5775, 0.5909], ["O", "2i", 0.1184, 0.7256, 0.9443], ["O", "2i", 0.1319, 0.7357, 0.3773], ["O", "2i", 0.149, 0.8674, 0.7054], ["O", "2i", 0.2031, 0.0415, 0.4697], ["O", "2i", 0.2418, 0.9047, 0.1419], ["O", "2i", 0.291, 0.0273, 0.8944], ["O", "2i", 0.3153, 0.217, 0.2487], ["O", "2i", 0.3725, 0.3261, 0.011], ["O", "2i", 0.4373, 0.1845, 0.6858], ["O", "2i", 0.4528, 0.3464, 0.44], ["O", "2i", 0.5083, 0.4955, 0.7955]], "relaxed_in": "r²SCAN+U (U = 1.4 eV on Ti)", "starting_structure": "a measured one from the Crystallography Open Database"}, "ground_state": {"method": "r²SCAN+U", "program": "dft", "energy_above_hull_meV_per_atom": 1, "magnetic_order": "ferrimagnetic", "kind_of_order_is_decided_in_this_method": false}, "notes_on_the_results": {"notes": ["Where the asymmetry is near 1, Vzz's sign and axis say little.", "The remaining notes are on the crystal's structure and ground state.", "The magnetic order is undecided, since the lowest states are too close to rank with confidence.", "The electrons with a U may settle in several states, and this is the lowest that a search found in this cell."]}, "run_times": {"this_property": ["r²SCAN+U single point with electric field gradients (40 atoms, 240 k-points, spin-polarised): 8.4 min on 16 vCPUs (AMD EPYC)."]}}